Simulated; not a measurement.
{"formula": "Rb3UTe4", "space_group": "P2/c", "property": "band gap", "method": {"name": "HSE06, without phonons or spin–orbit coupling", "program": "dft", "known_error": "We have no test on such magnets, and in our tests on four magnetic dioxides of actinides HSE06 missed the measured gap by 0.3 eV on average."}, "notes": ["Whether the gap is direct is judged in the zone of the magnetic cell, which is twice as large as the crystal's primitive cell and folds its bands.", "Spin–orbit coupling, which is left out, splits a partly filled f shell, and may change this gap markedly.", "The remaining notes are on the crystal's structure and ground state.", "A partly filled 5f shell has several states in r²SCAN, and a calculation can end in one that is up to 0.1 eV per atom above the lowest, with another gap and another ranking of the magnetic orders.", "The ground state's moments on uranium are the spins alone, without the orbital moments that spin–orbit coupling brings. The real moments on uranium, and their order, may be quite different, or they may vanish.", "r²SCAN+rVV10 can choose the wrong magnetic order, or give one to a crystal that really has none."], "caution": "The crystal's structure or ground state is in some doubt; see the notes after the results.", "values": {"band_gap_eV": 1.28, "gap_type": "indirect", "least_direct_gap_eV": 1.38, "band_gap_with_spin_orbit_eV": null}, "structure": {"cell": {"a": 8.9, "b": 9.986, "c": 8.038, "beta": 109.46}, "sites": [["Rb", "2e", 0, 0.1096, 0.25], ["Rb", "2e", 0, 0.6064, 0.25], ["Rb", "2f", 0.5, 0.3891, 0.25], ["U", "2f", 0.5, 0.8806, 0.25], ["Te", "4g", 0.2789, 0.3235, 0.5411], ["Te", "4g", 0.3097, 0.1019, 0.002]], "relaxed_in": "r²SCAN+rVV10", "starting_structure": "a calculated one from the Alexandria database"}, "ground_state": {"method": "r²SCAN+rVV10", "program": "dft", "energy_above_hull_meV_per_atom": 31, "band_gap_eV": 0.85, "band_gap_with_spin_orbit_eV": 0.81, "magnetic_order": "antiferromagnetic"}, "notes_on_the_results": {"notes": ["HSE06 with spin–orbit coupling isn't set up here for magnets. The change that the coupling makes in r²SCAN+rVV10 would leave a gap of 1.23 eV, but what it does to this partly filled shell there needn't hold in HSE06.", "The remaining notes are on the crystal's structure and ground state.", "The ground state's band edges weren't searched for again with spin–orbit coupling, so its gap with that may be too wide."]}, "run_times": {"this_property": ["HSE06 single point with band energies, 2 runs (32 atoms, 4 k-points, bands at 7 k-points, spin-polarised): 57 to 74 min each on 32 vCPUs (AMD EPYC).", "PBEsol+U single point, 2 runs (32 atoms, 4 k-points, spin-polarised): 76 s to 3.7 min each on 4 vCPUs.", "PBEsol+U search for the lowest filling of the orbitals (32 atoms, 4 k-points, spin-polarised, light settings): 93 s on one H100 GPU.", "Together these used 70 vCPU-hours and 93 s of an H100."]}}